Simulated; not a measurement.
{"formula": "La3PdPt2Sn3", "space_group": "P-62m", "property": "plasma frequency and Fermi velocity", "method": {"name": "r²SCAN", "program": "The DFT code and BoltzTraP2 26.3.1", "known_error": "In our tests on 28 metals, its plasma frequencies missed the measured ones by 13% in the median and were mostly too high, most of all in the magnets Fe and FeSn, at 1.7 and 2.6 times the measured."}, "notes": ["BoltzTraP2 interpolated the bands from 108 irreducible k-points. The sums over the Fermi surface are at 300 K, without spin–orbit coupling. The plasma frequency is Drude's, unscreened. All electrons are taken to have one mean free path λ, which isn't calculated. Correlations that make electrons heavier are left out."], "structure": {"cell": {"a": 7.698, "c": 4.204}, "sites": [["La", "3f", 0.4162, 0, 0], ["Pd", "1a", 0, 0, 0], ["Pt", "2d", "1/3", "2/3", 0.5], ["Sn", "3g", 0.7534, 0, 0.5]], "relaxed_in": "r²SCAN", "starting_structure": "a calculated one from the Open Quantum Materials Database"}, "values": {"plasma_frequency_eV": 2.37, "rms_fermi_velocity_1e5_m_per_s": 3.85, "resistivity_times_mean_free_path_1e-16_ohm_m2": 36.1, "lowest_plasma_frequency_eV": 1.99, "highest_plasma_frequency_eV": 2.97, "resistivity_times_mean_free_path_along_best_axis_1e-16_ohm_m2": 22.8, "resistivity_times_mean_free_path_along_worst_axis_1e-16_ohm_m2": 50.8}, "ground_state": {"method": "r²SCAN", "program": "dft", "energy_above_hull_meV_per_atom": 0, "magnetic_order": "none"}, "notes_on_the_results": {"notes": ["The plasma frequency is 1.99 eV in the ab plane and 2.97 along c, with a root mean square of 2.37. On their own k-mesh, these sums have 0.35 states per eV and atom at the Fermi level.", "The resistivity times λ is 50.8 × 10⁻¹⁶ Ω m² in the ab plane and 22.8 along c, with a harmonic mean of 36.1."]}, "run_times": {"this_property": ["r²SCAN single point with band energies (9 atoms, 250 k-points, bands at 42 k-points): 31 s on 4 vCPUs (AMD EPYC).", "r²SCAN single point with band energies, 2 runs (9 atoms, 250 k-points): 19 s (bands at 108 k-points) and 33 s (bands at 320 k-points) on 16 vCPUs (AMD EPYC).", "BoltzTraP2, band interpolation and Boltzmann transport, 2 runs (9 atoms, 7 bands): 4 s (108 irreducible k-points) and 5 s (42 irreducible k-points) on 4 vCPUs (AMD EPYC).", "Together these used 17 vCPU-minutes."]}}